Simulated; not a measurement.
{"formula": "La2Ti2O7", "space_group": "Cmc2_1", "property": "infrared spectrum", "method": {"name": "r²SCAN, from the harmonic vibrations at Γ and the Born charges", "program": "dft", "known_error": "In our tests of r²SCAN on 200 measured infrared and Raman lines of 41 crystals, half of the frequencies were within 1.6% and nine in ten within 7%, soft ones worst, but no intensity was compared with a measurement."}, "notes": ["By symmetry, the optical modes are 11A2, seen in Raman spectra alone; and 21A1 + 10B1 + 21B2, seen in both Raman and infrared spectra.", "The lines are at their harmonic, transverse frequencies. Stability away from Γ wasn't calculated. Only some are described one by one, mostly the strongest. Intensities are areas, averaged over directions and for a mole of the formula as it's written. A relative one has the largest as 100. Brackets give the direction of the field that is absorbed. Only the main shares of the kinetic energy are given. A line with no motion named may still stretch bonds.", "The remaining notes are on the crystal's structure and ground state.", "A real form can lie above another if it is made at high pressure or temperature. DFT can also misrank two forms, as r²SCAN puts rutile above anatase, and hcp Co above bcc.", "In a wide-gap oxide of Ti, V, Nb, Ta, Mo or W, the gap in r²SCAN is typically 0 to 15% below the measured edge of absorption, by our tests."], "caution": "The crystal's structure or ground state is in some doubt; see the notes after the results.", "values": {"infrared_active_lines": 52, "strongest_line_cm-1": 211, "its_intensity_km_per_mol": 3207, "total_intensity_km_per_mol": 15986, "highest_polar_longitudinal_frequency_cm-1": 833, "lines": [{"frequency_cm-1": 48, "symmetry": "B2 (∥ b)", "relative_intensity": 6, "raman_active": true, "kinetic_energy": "La 51%, O 29%, Ti 20%"}, {"frequency_cm-1": 133, "symmetry": "B1 (∥ a)", "relative_intensity": 37, "raman_active": true, "kinetic_energy": "Ti 60%, La 24%, O 16%"}, {"frequency_cm-1": 140, "symmetry": "A1 (∥ c)", "relative_intensity": 27, "raman_active": true, "kinetic_energy": "La 51%, O 42%"}, {"frequency_cm-1": 211, "symmetry": "B1 (∥ a)", "relative_intensity": 100, "raman_active": true, "kinetic_energy": "Ti 57%, O 41%", "motion": "stretches Ti–O"}, {"frequency_cm-1": 294, "symmetry": "B1 (∥ a)", "relative_intensity": 26, "raman_active": true, "kinetic_energy": "O 89%"}, {"frequency_cm-1": 362, "symmetry": "A1 (∥ c)", "relative_intensity": 37, "raman_active": true, "kinetic_energy": "O 68%, Ti 31%"}, {"frequency_cm-1": 388, "symmetry": "B2 (∥ b)", "relative_intensity": 56, "raman_active": true, "kinetic_energy": "O 52%, Ti 46%"}, {"frequency_cm-1": 534, "symmetry": "B2 (∥ b)", "relative_intensity": 18, "raman_active": true, "kinetic_energy": "O 92%", "motion": "stretches Ti–O"}, {"frequency_cm-1": 537, "symmetry": "A1 (∥ c)", "relative_intensity": 40, "raman_active": true, "kinetic_energy": "O 71%, Ti 29%", "motion": "stretches Ti–O"}, {"frequency_cm-1": 817, "symmetry": "A1 (∥ c)", "relative_intensity": 2, "raman_active": true, "kinetic_energy": "O 80%, Ti 19%", "motion": "stretches Ti–O"}], "all_absorbing_lines_cm-1": [48, 59, 73, 74, 88, 93, 113, 128, 133, 140, 142, 172, 173, 182, 204, 210, 211, 217, 218, 240, 247, 261, 278, 288, 294, 304, 326, 343, 345, 362, 369, 388, 407, 410, 419, 432, 442, 463, 486, 492, 501, 534, 537, 539, 572, 610, 624, 645, 736, 774, 795, 817], "their_relative_intensities": [6, 0, 3, 3, 6, 3, 6, 6, 37, 27, 4, 0, 3, 1, 0, 0, 100, 5, 0, 3, 0, 5, 0, 0, 26, 2, 7, 3, 7, 37, 1, 56, 0, 1, 8, 1, 7, 8, 5, 1, 0, 18, 40, 16, 2, 5, 0, 5, 12, 7, 3, 2]}, "structure": {"cell": {"a": 3.907, "b": 25.595, "c": 5.585}, "sites": [["La", "4a", 0, 0.0524, 0], ["La", "4a", 0, 0.2021, 0.4172], ["Ti", "4a", 0, 0.337, 0.4585], ["Ti", "4a", 0, 0.4391, 0.9979], ["O", "4a", 0, 0.0497, 0.5286], ["O", "4a", 0, 0.1535, 1.0008], ["O", "4a", 0, 0.2805, 0.6737], ["O", "4a", 0, 0.2977, 0.1939], ["O", "4a", 0, 0.3829, 0.8103], ["O", "4a", 0, 0.4078, 0.3178], ["O", "4a", 0, 0.4889, 0.7387]], "relaxed_in": "r²SCAN", "starting_structure": "a measured one from the Crystallography Open Database"}, "ground_state": {"method": "r²SCAN", "program": "dft", "energy_above_hull_meV_per_atom": 6, "magnetic_order": "none"}, "notes_on_the_results": {"notes": ["The Born charges, as means over directions and each element's atoms, are 4.36 for La, 5.44 for Ti and −2.80 for O.", "The remaining notes are on the crystal's structure and ground state.", "The crystal lies 6 meV per atom above another structure of this formula, a measured one (COD 1001022) in space group P2_1."]}, "run_times": {"this_property": ["r²SCAN DFPT Γ-point phonons, permittivity and Born charges with their ground state (22 atoms, 40 k-points, 120-point k-mesh for the field's response in a reduced basis): 9.1 min on 16 vCPUs (AMD EPYC)."]}}